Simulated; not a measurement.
{"formula": "Sr3GeH2", "space_group": "Cmcm", "property": "refractive index and optical absorption", "method": {"name": "r²SCAN+rVV10 by independent particles, moved to HSE06's gap, without excitons, local fields, phonons or spin–orbit coupling", "program": "dft", "known_error": "In our tests on 54 crystals with direct gaps over 1.2 eV, it missed the refractive index measured below the gap by 3% on average, while Abbe numbers were about a quarter too high, and absorption near the edge was often only half the measured."}, "caution": "The crystal's structure or ground state is in some doubt; see the notes after the results.", "structure": {"cell": {"a": 9.344, "b": 12.366, "c": 5.205}, "sites": [["Sr", "4c", 0, 0.1109, 0.25], ["Sr", "8g", 0.1983, 0.3785, 0.25], ["Ge", "4c", 0, 0.7091, 0.25], ["H", "8e", 0.1587, 0, 0]], "relaxed_in": "r²SCAN+rVV10", "starting_structure": "a calculated one from the Alexandria database"}, "values": {"refractive_index_at_long_wavelengths": 3.27, "electronic_permittivity": 10.7, "refractive_index_at_589_nm": 3.33, "refractive_index_at_589_nm_by_polarisation": {"along a": 2.71, "along b": 4.46, "along c": 2.71}, "birefringence_at_long_wavelengths": 0.21, "birefringence_at_589_nm": 1.759, "abbe_number": null, "onset_of_direct_absorption_at_1_per_μm_eV": 0.9, "onset_above_band_gap_eV": 0.13, "onset_of_direct_absorption_at_10_per_μm_eV": 1.51, "direct_absorption_at_589_nm_per_μm": 54, "efficiency_of_an_ideal_solar_cell_0.5_μm_thick_by_direct_absorption_percent": 22.5}, "ground_state": {"method": "r²SCAN+rVV10", "program": "dft", "energy_above_hull_meV_per_atom": 53, "magnetic_order": "none"}, "notes_on_the_results": {"notes": ["Every transition is moved up by 0.17 eV, which makes the least direct gap 0.77 eV, as in HSE06. That is also its band gap.", "The transition across r²SCAN+rVV10's least direct gap, at Γ, is forbidden or nearly so: its Kane energy 2|p|²/m is under 0.01 eV. The first transition at that point whose mean Kane energy is 1 eV or more lies 0.10 eV higher.", "Some polarisation reaches 1 per μm at 0.87 eV, and at 1.37 eV all of them do, a spread of 0.50 eV. By axis, it is first reached at 1.33 eV along a, 1.37 eV along b and 0.87 eV along c.", "Up to 8 eV, the mean ε₂, smoothed by 0.1 eV, has peaks of 17 at 2.0 eV and 3.9 at 5.1 eV.", "Light of 589 nm lies above the direct gap, so the index there is the real part of a complex one, which we haven't tested and which can change fast with the wavelength. The mean index doesn't rise from 656 nm to 486, where it is 4.06 and 2.79, so it has no Abbe number.", "Sunlight (AM1.5G) offers 56.4 mA/cm² above the band gap of 0.77 eV, of which a film 500 nm thick on a mirror, with no reflection at its front, absorbs 50.3. With only the radiative loss of a perfect absorber with that gap, a film's efficiency would be 22.5%.", "The onsets share the error of HSE06's gap. In our tests on 27 semiconductors to which it gave under 1 eV, HSE06 missed the measured gap by 0.2 eV on average.", "The remaining notes are on the crystal's structure and ground state.", "At its size, the gap in r²SCAN+rVV10 is typically 20 to 40% too narrow, by our tests, and can be under half the real one."]}, "run_times": {"this_property": ["HSE06 single point with band energies (12 atoms, 54 k-points, bands at 4 k-points): 38 s on 16 vCPUs (Intel Xeon).", "r²SCAN+rVV10 single point with independent-particle optics (12 atoms, 120 k-points, 60-point k-mesh for the optics, 131 bands, k·p interpolation between the k-points): 1.7 min on 4 vCPUs (Intel Xeon).", "r²SCAN+rVV10 single point with independent-particle optics (12 atoms, 120 k-points, 1 k-point for the optics, 49 empty bands): 47 s on 4 vCPUs (Intel Xeon).", "Together these used 20 vCPU-minutes."]}}